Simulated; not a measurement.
{"material": "amorphous Si₆₅Zr₁₉Mg₁₆ oxynitride with 53% N", "family": "silicate glasses and oxynitrides", "design": {"base": "Si", "second": "Mg", "second_percent": 16, "third": "Zr", "third_percent": 19, "fourth": null, "fourth_percent": 0, "nitrogen": 53}, "nominal_atomic_percent": {"Mg": 6.52, "N": 31.41, "O": 27.85, "Si": 26.48, "Zr": 7.74}, "method": "One cell of this glass, which learned potentials quenched from the melt and DFT then relaxed. One cell's values scatter about the glass's. Springs kept the hot anions from pairing. So fast a quench leaves more disorder than a real glass has, and the composition may really crystallise or unmix. VASP then calculated the cells in r²SCAN+rVV10 at one k-point, without spin. A cell counts as relaxed if no force is over 0.15 eV/Å. A learned potential proposes how the ions follow a strain or a field, and directions in which it slides are pinned. That can leave one cell's modulus a fifth too high. The moduli are Voigt's averages, an upper bound. Neighbours are counted within 1.32 times the cation's usual distance to its three nearest anions, and their means are over the cations. The mean bond length averages each kind of bond's median. The formation energy is from the elements' crystals and molecules, whose runs had their own cutoff and k-meshes, with no correction. The electrons' responses are plain r²SCAN's. The spectrum is of independent electrons on a finer mesh, with the empty bands raised by HSE06's shift. Tauc's line is fitted where α is 30,000 to 200,000 per cm, and no gap is given where it ends well below the cells' lowest transitions. The index is at 633 nm, from ε∞ in a finite field, with that spectrum's dispersion.", "check_against_measurements": {"summary": "Against measurements on dense films and bulk glasses of oxides and oxynitrides, this method's mean error, and its root-mean-square error in a change, were: density 1% low and 5% (45 cases); Young's modulus 18% low and 21% (29 cases); index 1% high and 3% (34 cases); dielectric constant κ 3% low and 37% (76 cases); Tauc gap 13% low and 23% (31 cases, and 1 with no value). Over amorphous materials of all sorts, they were 1% high and 2% for 50 bond lengths, and 1% high and 13% for 53 coordination numbers. No formation energy or thermal conductivity was compared.", "properties": {"density": {"bar": "met", "least_change_taken_as_resolved": "12%"}, "Young's modulus": {"bar": "missed, with an error in a change of 21% (23% among films), against a bar of 11% and 64% for predicting no change", "least_change_taken_as_resolved": "26%"}, "refractive index": {"bar": "missed, with an error in a change of 4.1% among films, against a bar of 3.5% and 19% for predicting no change", "least_change_taken_as_resolved": "7%"}, "dielectric constant κ": {"bar": "missed, with an error in a change of 37% (45% among films), against a bar of 15% and 90% for predicting no change", "least_change_taken_as_resolved": "45%"}, "Tauc gap": {"bar": "missed, with an error in a change of 23%, against a bar of 9% and 39% for predicting no change", "least_change_taken_as_resolved": "26%"}, "mean bond length": {"bar": "missed, with an error in a change of 2.7% among films, against a bar of 2% and 22% for predicting no change", "least_change_taken_as_resolved": "4%"}, "mean coordination number": {"bar": "missed, with an error in a change of 13% (15% among films), against a bar of 10% and 69% for predicting no change", "least_change_taken_as_resolved": "17%"}}}, "atoms_in_the_cell": {"Mg": 6, "N": 32, "O": 28, "Si": 27, "Zr": 8}, "density_g_per_cm3": 3.358, "youngs_modulus_gpa": 144.408, "mean_coordination": 4.488, "mean_bond_length_angstrom": 1.885, "formation_energy_ev_per_atom": -2.031, "bulk_modulus_gpa": 103.717, "shear_modulus_gpa": 56.946, "failures": [], "structure_from_the_learned_potential": {"cubic_cell_side_angstrom": 10.81, "positions_angstrom": {"Mg": [[1.066, 7.178, 10.194], [3.413, 0.68, 8.714], [2.415, 4.604, 3.712], [1.268, 0.68, 0.998], [7.55, 3.507, 9.686], [8.356, 8.502, 9.93]], "N": [[3.929, 4.036, 7.537], [0.291, 5.201, 10.42], [6.509, 5.197, 2.604], [5.022, 4.902, 4.824], [6.241, 8.132, 6.348], [5.494, 1.538, 1.059], [3.88, 4.117, 2.243], [8.21, 5.403, 9.919], [7.314, 0.754, 4.867], [2.972, 4.427, 10.211], [9.885, 4.318, 6.218], [6.631, 7.501, 8.988], [2.344, 3.475, 5.494], [4.022, 9.14, 8.035], [5.607, 4.719, 9.797], [7.768, 1.384, 10.103], [1.143, 3.584, 8.243], [0.942, 8.775, 8.39], [0.093, 1.918, 6.285], [8.454, 3.349, 3.601], [9.073, 5.515, 1.719], [4.24, 2.221, 9.571], [1.398, 0.708, 4.516], [7.475, 7.584, 3.099], [4.773, 7.25, 3.218], [2.199, 0.094, 7.195], [7.776, 0.969, 2.31], [8.877, 8.527, 7.913], [10.709, 7.206, 6.227], [5.806, 6.918, 0.527], [10.369, 7.906, 2.555], [9.438, 5.797, 4.282]], "O": [[4.143, 1.472, 5.029], [6.487, 2.484, 6.783], [7.996, 6.365, 6.527], [1.979, 0.119, 9.981], [2.372, 8.919, 3.421], [2.486, 6.615, 1.934], [9.096, 9.566, 4.264], [10.769, 10.408, 2.046], [2.021, 5.784, 6.98], [1.406, 2.585, 0.263], [5.941, 2.758, 3.631], [0.354, 3.439, 3.875], [2.264, 8.299, 6.159], [0.53, 9.161, 0.1], [2.203, 6.482, 4.425], [8.334, 0.644, 7.479], [10.754, 9.877, 6.167], [3.171, 0.643, 1.805], [5.233, 10.233, 2.837], [3.137, 7.272, 10.22], [10.186, 0.153, 9.272], [8.563, 9.388, 0.905], [9.424, 2.697, 8.554], [5.881, 10.77, 7.125], [4.334, 9.534, 5.329], [9.805, 7.41, 10.761], [4.748, 9.838, 0.235], [7.584, 3.283, 1.006]], "Si": [[4.758, 0.108, 1.432], [7.473, 7.69, 7.469], [9.718, 4.092, 4.446], [10.389, 8.604, 7.229], [9.567, 5.761, 0.046], [7.96, 4.325, 2.202], [3.032, 7.439, 3.217], [1.583, 6.877, 5.922], [10.091, 8.933, 1.21], [0.904, 0.419, 6.222], [4.306, 3.843, 9.156], [1.126, 2.407, 4.962], [5.142, 9.388, 6.703], [2.408, 9.257, 7.463], [9.131, 6.79, 2.901], [9.512, 5.995, 5.978], [10.501, 3.165, 7.396], [6.168, 6.892, 2.18], [1.295, 3.922, 10.02], [8.888, 1.137, 8.927], [2.319, 4.17, 7.085], [7.185, 1.628, 0.842], [7.047, 0.967, 6.53], [7.412, 1.953, 3.685], [5.265, 4.21, 3.243], [0.71, 10.062, 9.545], [6.659, 6.043, 9.978]], "Zr": [[3.511, 10.773, 4.079], [0.16, 9.531, 3.817], [6.116, 6.659, 4.822], [3.628, 2.544, 0.651], [4.748, 8.32, 9.838], [7.481, 10.005, 3.293], [3.862, 5.73, 0.687], [4.789, 3.135, 5.898]]}}, "structure_relaxed_by_dft": {"cubic_cell_side_angstrom": 10.776, "positions_angstrom": {"Mg": [[1.059, 7.176, 10.148], [3.448, 0.665, 8.671], [2.364, 4.59, 3.651], [1.257, 0.669, 1.006], [7.511, 3.493, 9.634], [8.316, 8.491, 9.919]], "N": [[3.927, 4.032, 7.498], [0.307, 5.198, 10.39], [6.488, 5.182, 2.591], [5.029, 4.887, 4.814], [6.243, 8.107, 6.32], [5.468, 1.537, 1.06], [3.861, 4.101, 2.227], [8.189, 5.396, 9.886], [7.304, 0.736, 4.841], [2.968, 4.394, 10.165], [9.85, 4.306, 6.192], [6.608, 7.494, 8.972], [2.327, 3.477, 5.459], [4.021, 9.118, 7.998], [5.591, 4.707, 9.755], [7.728, 1.361, 10.054], [1.14, 3.565, 8.213], [0.949, 8.748, 8.371], [0.074, 1.92, 6.256], [8.414, 3.334, 3.57], [9.053, 5.5, 1.714], [4.249, 2.214, 9.536], [1.381, 0.712, 4.498], [7.441, 7.581, 3.063], [4.755, 7.229, 3.226], [2.196, 0.107, 7.175], [7.741, 0.957, 2.288], [8.851, 8.518, 7.908], [10.668, 7.182, 6.215], [5.757, 6.882, 0.524], [10.34, 7.878, 2.561], [9.343, 5.789, 4.283]], "O": [[4.129, 1.449, 5.027], [6.502, 2.487, 6.763], [7.963, 6.333, 6.552], [2.017, 0.114, 9.956], [2.354, 8.885, 3.419], [2.466, 6.587, 1.933], [9.053, 9.479, 4.287], [10.713, 10.385, 2.066], [2.02, 5.773, 6.977], [1.387, 2.569, 0.267], [5.91, 2.738, 3.618], [0.337, 3.442, 3.843], [2.257, 8.275, 6.131], [0.534, 9.164, 0.118], [2.178, 6.447, 4.413], [8.345, 0.637, 7.436], [10.727, 9.845, 6.15], [3.162, 0.626, 1.818], [5.242, 10.178, 2.832], [3.104, 7.256, 10.181], [10.184, 0.186, 9.245], [8.513, 9.355, 0.945], [9.378, 2.706, 8.531], [5.883, 10.736, 7.105], [4.322, 9.492, 5.304], [9.784, 7.409, 10.733], [4.741, 9.81, 0.238], [7.563, 3.271, 0.974]], "Si": [[4.753, 0.102, 1.444], [7.451, 7.681, 7.463], [9.662, 4.083, 4.423], [10.358, 8.583, 7.217], [9.546, 5.747, 0.045], [7.93, 4.313, 2.176], [3.022, 7.408, 3.219], [1.572, 6.851, 5.909], [10.061, 8.901, 1.22], [0.899, 0.432, 6.206], [4.296, 3.835, 9.112], [1.111, 2.408, 4.936], [5.142, 9.357, 6.669], [2.409, 9.235, 7.433], [9.085, 6.781, 2.887], [9.468, 5.977, 5.974], [10.462, 3.161, 7.373], [6.125, 6.871, 2.176], [1.293, 3.904, 9.984], [8.863, 1.134, 8.892], [2.317, 4.157, 7.053], [7.158, 1.616, 0.828], [7.051, 0.96, 6.497], [7.382, 1.933, 3.663], [5.242, 4.196, 3.228], [0.731, 10.045, 9.514], [6.634, 6.029, 9.951]], "Zr": [[3.489, 10.726, 4.059], [0.151, 9.497, 3.834], [6.152, 6.609, 4.814], [3.617, 2.518, 0.64], [4.718, 8.301, 9.798], [7.473, 9.94, 3.251], [3.827, 5.707, 0.678], [4.79, 3.11, 5.878]]}}, "run_times": ["melt and quench on the learned potential PET-MAD-S 1.6 (with VASP's single points, to correct its pressure), 6 runs (95 to 103 atoms): 3,046 to 8,708 s each on 4 vCPUs (AMD EPYC, Intel Xeon).", "r²SCAN+rVV10 relaxation in VASP, 6 runs (95 to 103 atoms): 302 to 521 s each on 16 vCPUs (AMD EPYC, Intel Xeon).", "r²SCAN response to a field in VASP, 4 runs (101 to 103 atoms): 626 to 1,457 s each on 16 vCPUs (AMD EPYC, Intel Xeon).", "r²SCAN+rVV10 force constants in VASP, 4 runs (101 to 103 atoms): 419 to 707 s each on 16 vCPUs (AMD EPYC, Intel Xeon).", "r²SCAN+rVV10 elastic constants in VASP, 6 runs (95 to 103 atoms): 604 to 907 s each on 16 vCPUs (AMD EPYC, Intel Xeon).", "HSE06 levels in VASP, 4 runs (101 to 103 atoms): 98 to 171 s each on 16 vCPUs (AMD EPYC, Intel Xeon).", "r²SCAN optical spectrum in VASP, 4 runs (101 to 103 atoms): 503 to 692 s each on 16 vCPUs (AMD EPYC, Intel Xeon)."]}